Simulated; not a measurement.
{"formula": "CaV2O4", "space_group": "Fddd", "property": "Bader charges", "method": {"name": "r²SCAN+U (U = 1 eV on V), with Bader's analysis of the density", "program": "our DFT code", "known_error": "In our tests on over 100 crystals, our DFT code's and VASP's mean charges of an element differed by 0.01 e in the median, and by about 0.3 e at most, in perchlorates, where our DFT code's match a calculation with all the electrons."}, "notes": ["A Bader charge is not an oxidation state: in a salt it's usually smaller, and in an alloy it also counts how the atoms share the space.", "Our own script averages the atoms' charges, and gives any maximum of the density on a bond between two like atoms of a non-metal or metalloid to those atoms.", "The remaining notes are on the crystal's structure and ground state.", "In our tests on oxides, the gap in r²SCAN with a U missed measured ones by 0.5 eV on average, and was about as often too wide as too narrow.", "r²SCAN+U can choose the wrong magnetic order, or give one to a crystal that really has none."], "caution": "The crystal's structure or ground state is in some doubt; see the notes after the results.", "structure": {"origin_choice": 2, "cell": {"a": 8.215, "b": 8.777, "c": 9.33}, "sites": [["Ca", "8a", 0.125, 0.125, 0.125], ["V", "16d", 0.5, 0.5, 0.5], ["O", "32h", 0.0078, 0.0217, 0.7253]], "relaxed_in": "r²SCAN+U (U = 1 eV on V)", "starting_structure": "a calculated one from the Materials Project"}, "values": {"mean_charges_e": {"Ca": 1.57, "V": 1.92, "O": -1.35}, "mean_basin_volumes_Å3": {"Ca": 12.8, "V": 8.4, "O": 13.6}}, "ground_state": {"method": "r²SCAN+U", "program": "our DFT code", "energy_above_hull_meV_per_atom": 77, "magnetic_order": "antiferromagnetic"}, "notes_on_the_results": {"notes": ["The remaining notes are on the crystal's structure and ground state.", "The crystal's relaxation began in space group I4_1/amd with 14 atoms in the primitive cell, and didn't keep that symmetry.", "The crystal lies 77 meV per atom above another structure of this formula, one from the Materials Project in space group P2_1/c."]}, "run_times": {"this_property": ["Our DFT code, r²SCAN+U single point with Bader charges (28 atoms, 108 k-points, spin-polarised): 49 s on 16 vCPUs (AMD EPYC)."]}}